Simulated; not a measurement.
{"formula": "La2Co2Ni15", "space_group": "R-3m", "property": "orbital make-up of the electronic states", "method": {"name": "r²SCAN, with Löwdin's projections of the states", "program": "our DFT code", "known_error": "In our tests on 61 crystals, our DFT code and VASP agreed within 0.05 eV on a centre and 1 point on a share nine times in ten, but another choice of orbitals often changes a share by 10 to 60% of itself, and typically moves a centre by 0.1 eV, or by 0.3 for an early metal's d and 0.7 for a metal's p."}, "notes": ["Our DFT code projects the states on free atoms' orbitals, made orthogonal by Löwdin's method, and our own script averages over energy, so counts and shares are approximate.", "A shell's centre is the mean energy of the middle 80% of its filled states, over all its element's atoms, and its marks are the means around their 10% and 90% points. Its count includes its share of the bonds, so a formally empty shell has one too.", "Energies are from the Fermi level, and states are counted down to −12 eV, or −17 for La 5d. A shell may have gaps between its marks, so its centre is a mean and needn't be a level. Weight in a distant band can pull a mark far out, and the centre too.", "Densities of states are of both spins, and are converged to about 5%, except beside narrow peaks and in dips. Those at the Fermi level are averaged over about 0.1 eV, so beside a steep edge they take in its tail.", "The rest of the states lies in shells that aren't named, such as most elements' outer s, or in no orbital, as between the atoms. Most metals' empty p shells aren't projected on, so their neighbours' counts and shares take in part of that weight.", "The d shell of La is wide enough to take in part of the neighbours' states, so its weight in the filled states and at the Fermi level can be too high.", "The f shell of La is empty in the free atom, so its count is mixed in from other states, and its weight in the filled states and at the Fermi level depends much on the projection.", "The remaining notes are on the crystal's structure and ground state.", "r²SCAN puts the magnetic metals Cr, Fe and Co too low in energy beside many of their compounds, so one that has been made can seem unstable, most of all where that element is among its competing phases.", "r²SCAN can give a metal moments that are too large, or that the real one lacks, and can choose the wrong order."], "structure": {"cell": {"a": 8.343, "c": 12.109}, "sites": [["La", "6c", 0, 0, 0.3426], ["Co", "6c", 0, 0, 0.0947], ["Ni", "9d", 0.5, 0, 0.5], ["Ni", "18f", 0.287, 0, 0], ["Ni", "18h", 0.1636, 0.8364, 0.1762]], "relaxed_in": "r²SCAN", "starting_structure": "a calculated one from the Alexandria database"}, "values": {"filled_shells": {"La 5d": {"electrons_per_atom": 2.6, "centre_eV": -2.92, "lower_mark_eV": -5.3, "upper_mark_eV": -0.9}, "La 4f": {"electrons_per_atom": 0.2, "centre_eV": -1.9, "lower_mark_eV": -3.8, "upper_mark_eV": -0.4}, "Co 3d": {"electrons_per_atom": 7.7, "centre_eV": -2.77, "lower_mark_eV": -4.8, "upper_mark_eV": -0.7}, "Ni 3d": {"electrons_per_atom": 8.8, "centre_eV": -2.14, "lower_mark_eV": -3.9, "upper_mark_eV": -0.7}}, "states_at_the_fermi_level_per_eV_per_atom": 0.92, "mean_states_per_eV_per_atom_in_ranges_from_the_fermi_level": {"−1.5 to 0 eV": 1.83, "−0.3 to 0 eV": 1.05, "0 to 0.3 eV": 0.97, "0 to 1.5 eV": 0.68}, "shares_at_the_fermi_level_percent": {"Ni 3d": 72, "Co 3d": 14, "La 5d": 3, "La 4f": 1, "the rest": 10}, "states_at_the_fermi_level_per_eV_per_atom_of_its_element": {"La 5d": 0.29, "La 4f": 0.048, "Co 3d": 1.21, "Ni 3d": 0.84}}, "ground_state": {"method": "r²SCAN", "program": "our DFT code", "energy_above_hull_meV_per_atom": 39, "magnetic_order": "ferromagnetic"}, "notes_on_the_results": {"notes": ["Within 1.5 eV of the Fermi level the density of states, per eV and atom and averaged over about 0.1 eV, is highest (2.75) at −1.45 eV. Within 1.5 eV of the Fermi level it is lowest (0.40) at +1.45 eV."]}, "run_times": {"this_property": ["Our DFT code, r²SCAN single point with density of states (19 atoms, 6×6×6 k-mesh, 11×11×11 k-mesh for the density of states, spin-polarised): 4.5 min on 16 vCPUs (Intel Xeon)."]}}